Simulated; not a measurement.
{"formula": "Pr2Te4O11", "space_group": "C2/c", "property": "a lanthanide's 4f levels, the gap with them, and whether a valence holds", "method": {"name": "r²SCAN+U on the 4f shell, starting from the crystal as relaxed in r²SCAN", "program": "our DFT code", "settings": {"U": 5, "valence": 3}, "run_in": "r²SCAN+U, with Pr³⁺ and U = 5 eV", "in_general": "The crystal is recalculated, unmoved, with U on the 4f electrons, their spins usually parallel, without spin–orbit coupling or multiplets. Gaps are mostly too narrow: at U = 5 eV, EuO gets 0.3 eV in its measured cell, against 0.9 measured (Steeneken, arXiv:1203.6771), and less if relaxed without U. Trivalent ions' 4f levels lie too low against anions' states (empty ones by 1.5–2.5 eV in four oxides), widening Ce³⁺'s gaps. Our DFT code or VASP gives the states and their weights on the 4f shell, and our own scripts steer the shell to its valence and read the levels from those weights.", "caveats": ["This method tends to put a trivalent ion's 4f levels too low against an anion's states. At U = 5 eV, measured gaps put that error at 1.5 to 2.5 eV for the empty levels of four oxides. Filled levels seem at least as far off, and the error may be different beside other anions. The filled level here may really lie above the anion's states.", "The U of 5 eV was chosen here among published values, partly by the measured gaps of the lanthanides' sesquioxides, which may have included this crystal.", "Our PAW files hold the 4f electrons of Pr in the core, as those of a trivalent ion, so its 4f moments and levels are left out unless a method treats that shell by name."]}, "notes": ["Which orbitals are filled was chosen by a search in PBEsol+U, which doesn't prove that no filling is lower."], "structure": {"cell": {"a": 12.756, "b": 5.283, "c": 16.475, "beta": 105.44}, "sites": [["Pr", "8f", 0.1178, 0.2449, 0.0375], ["Te", "8f", 0.1184, 0.2261, 0.7011], ["Te", "8f", 0.1319, 0.2205, 0.3727], ["O", "4e", 0, 0.6522, 0.25], ["O", "8f", 0.0255, 0.0953, 0.6008], ["O", "8f", 0.0734, 0.3765, 0.4531], ["O", "8f", 0.1456, 0.45, 0.1716], ["O", "8f", 0.2073, 0.0389, 0.9421], ["O", "8f", 0.2515, 0.4312, 0.3727]], "relaxed_in": "r²SCAN", "starting_structure": "a measured one from the Crystallography Open Database"}, "values": {"band_gap_with_the_4f_electrons_by_r²SCAN+U_in_eV": 3.8, "position_of_the_highest_filled_4f_level_by_r²SCAN+U_in_eV": -1.4, "position_of_the_lowest_empty_4f_level_by_r²SCAN+U_in_eV": 4.4, "whether_the_4f_shell_keeps_its_valence_in_r²SCAN+U": true}, "notes_on_the_results": {"notes": ["4f levels: our DFT code calculated the crystal again in r²SCAN+U, with U − J = 5 eV on Pr's 4f electrons, which are in the valence, without spin–orbit coupling and without moving an atom. It started Pr as Pr³⁺, 4f², with all 4f spins parallel.", "The shell keeps that count. Its empty orbitals take 0.17 electrons more, by mixing with the neighbours' states.", "The highest filled 4f level is centred 1.4 eV below the top of the filled states that are less than half 4f, and the lowest empty one 4.4 eV above that top. This method tends to put a trivalent ion's 4f levels too low against an anion's states. At U = 5 eV, measured gaps put that error at 1.5 to 2.5 eV for the empty levels of four oxides. Filled levels seem at least as far off, and the error may be different beside other anions. The filled level here may really lie above the anion's states.", "Band gap with the 4f electrons: 3.80 eV, from states that are 1% 4f to states that are 3% 4f.", "The spin moment on Pr is 1.91 μB, and the net spin moment 4.00 μB per formula unit. By Hund's rules the free ion has an orbital moment too, which is left out here, and which opposes the spin, for J = 4 and gJ = 3.20 μB."]}, "run_times": {"this_calculation": ["Our DFT code, r²SCAN+U ground state and band edges, after a search of 4f occupations in PBEsol+U (34 atoms, 15 k-points, spin-polarised): 2.5 min on 32 vCPUs (AMD EPYC)."]}}